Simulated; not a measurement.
{"formula": "CaAl2SiO6", "space_group": "P2_1/c", "property": "refractive index and optical absorption", "method": {"name": "r²SCAN by independent particles, moved to HSE06's gap, without excitons, local fields, phonons or spin–orbit coupling", "program": "dft", "known_error": "In our tests on 54 crystals with direct gaps over 1.2 eV, it missed the refractive index measured below the gap by 3% on average, while Abbe numbers were about a quarter too high, and absorption near the edge was often only half the measured."}, "notes": ["The onsets share the error of HSE06's gap. In our tests on 19 crystals other than halides to which it gave over 6 eV, HSE06 missed the measured gap, mostly an edge of absorption, by 0.65 eV on average, and was usually too narrow.", "The remaining notes are on the crystal's structure and ground state.", "The gap in r²SCAN is typically 20 to 30% too narrow, by our tests."], "caution": "The crystal's structure or ground state is in some doubt; see the notes after the results.", "structure": {"cell": {"a": 9.602, "b": 8.668, "c": 5.279, "beta": 105.36}, "sites": [["Ca", "4e", 0.2328, 0.0616, 0.4854], ["Al", "4e", 0.0386, 0.1527, 0.8301], ["Al", "4e", 0.2437, 0.6605, 0.4855], ["Si", "4e", 0.4634, 0.1538, 0.1881], ["O", "4e", 0.1151, 0.2268, 0.1385], ["O", "4e", 0.1172, 0.5235, 0.2942], ["O", "4e", 0.1533, 0.6696, 0.7631], ["O", "4e", 0.3616, 0.6664, 0.2261], ["O", "4e", 0.3867, 0.5105, 0.6821], ["O", "4e", 0.4041, 0.2423, 0.9033]], "relaxed_in": "r²SCAN", "starting_structure": "a calculated one from the Materials Project"}, "values": {"refractive_index_at_long_wavelengths": 1.69, "electronic_permittivity": 2.85, "refractive_index_at_589_nm": 1.7, "refractive_index_at_589_nm_by_polarisation": {"at 50° from c": 1.69, "along b": 1.7, "at 35° from a": 1.72}, "birefringence_at_long_wavelengths": 0.026, "birefringence_at_589_nm": 0.026, "abbe_number": 72, "onset_of_direct_absorption_at_1_per_μm_eV": 6.69, "onset_above_band_gap_eV": 0.41, "onset_of_direct_absorption_at_10_per_μm_eV": 7.92, "direct_absorption_at_589_nm_per_μm": 0, "efficiency_of_an_ideal_solar_cell_0.5_μm_thick_by_direct_absorption_percent": 0.0}, "measured": ["Measured on CaAl2SiO6 (clinopyroxene, C2/c): refractive index 1.71 (at 589 nm, least principal value).", "Measured on CaAl2SiO6 (clinopyroxene, C2/c): refractive index 1.735 (at 589 nm, greatest principal value)."], "ground_state": {"method": "r²SCAN", "program": "dft", "energy_above_hull_meV_per_atom": 56, "magnetic_order": "none"}, "notes_on_the_results": {"notes": ["Every transition is moved up by 1.04 eV, which makes the least direct gap 6.28 eV, as in HSE06. That is also its band gap.", "The transition across r²SCAN's least direct gap, at Γ, is weak: its Kane energy 2|p|²/m is 0.45 eV, as a mean over polarisations. The first transition at that point whose mean Kane energy is 1 eV or more lies 0.55 eV higher.", "Direct absorption that is under 1 per μm, but can still matter in a thick piece, begins at the least direct gap of 6.28 eV.", "Some polarisation reaches 1 per μm at 6.42 eV, and at 6.85 eV all of them do, a spread of 0.43 eV. The first polarisation lies along b and the last at 25° from a, 90° apart.", "Up to 13 eV, the mean ε₂, smoothed by 0.1 eV, has a peak of 3.6 at 10.5 eV.", "The remaining notes are on the crystal's structure and ground state.", "Another structure of this formula, one from the Materials Project in space group C2, lies 36 meV per atom below the crystal."]}, "run_times": {"this_property": ["HSE06 single point with band energies (40 atoms, 16 k-points, bands at 4 k-points): 66 s on 16 vCPUs (Intel Xeon).", "r²SCAN single point with independent-particle optics (40 atoms, 54 k-points, 233 bands, k·p interpolation between the k-points): 67 s on 16 vCPUs (Intel Xeon).", "r²SCAN single point with independent-particle optics (40 atoms, 54 k-points, 1 k-point for the optics, 87 empty bands): 18 s on 16 vCPUs (Intel Xeon).", "Together these used 40 vCPU-minutes."]}}